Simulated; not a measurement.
{"formula": "GdAmV2O8", "space_group": "I-4m2", "property": "band gap", "method": {"name": "HSE06, without phonons or spin–orbit coupling", "program": "our DFT code", "known_error": "We have no test on such magnets, and in our tests on four magnetic dioxides of actinides HSE06 missed the measured gap by 0.3 eV on average."}, "notes": ["Whether the gap is direct is judged in the zone of the magnetic cell, which is twice as large as the crystal's primitive cell and folds its bands.", "With americium this gap may depend on the code: in our one test, of its diiodide, VASP's was 0.4 eV narrower than our DFT code's.", "HSE06 with spin–orbit coupling isn't set up here for magnets.", "Spin–orbit coupling, which is left out, splits a partly filled f shell, and may change this gap markedly.", "The remaining notes are on the crystal's structure and ground state.", "Nearly all the compounds of Am from which the hull is built are copies of like elements' compounds, so a missing competing phase is likelier than usual.", "A partly filled 5f shell has several states in r²SCAN, and a calculation can end in one that is up to 0.1 eV per atom above the lowest, with another gap and another ranking of the magnetic orders. In our tests against measurement, r²SCAN bound trivalent americium too weakly, by about 0.8 eV for each Am atom, and tetravalent by 0.4. So it can make americium divalent where it really isn't.", "The ground state's moments on americium are the spins alone, without the orbital moments that spin–orbit coupling brings. In trivalent americium, the usual kind, the orbital moment cancels the spin, so americium may really have no moment.", "r²SCAN puts the filled 5f levels of americium too high and the empty ones too low, so the real gap may be much wider than r²SCAN's, as it was by 1.5 to 2 eV in our tests of three dioxides.", "The ground state's two gaps alone don't show whether spin–orbit coupling has inverted the bands.", "r²SCAN can choose the wrong magnetic order, or give one to a crystal that really has none."], "values": {"band_gap_eV": 2.97, "gap_type": "indirect", "least_direct_gap_eV": 3.02, "band_gap_with_spin_orbit_eV": null}, "structure": {"cell": {"a": 7.257, "c": 6.378}, "sites": [["Gd", "2a", 0, 0, 0], ["Am", "2c", 0, 0.5, 0.25], ["V", "2b", 0, 0, 0.5], ["V", "2d", 0, 0.5, 0.75], ["O", "8i", 0.1804, 0, 0.6729], ["O", "8i", 0.3169, 0, 0.0812]], "relaxed_in": "r²SCAN", "starting_structure": "a guess, made by putting other elements into another crystal's structure, with its cell estimated from like compounds, by learned potentials and a fit to DFT's volumes"}, "ground_state": {"method": "r²SCAN", "program": "our DFT code", "energy_above_hull_meV_per_atom": 1, "band_gap_eV": 0.66, "band_gap_with_spin_orbit_eV": 0.41, "magnetic_order": "antiferromagnetic"}, "run_times": {"this_property": ["Our DFT code, HSE06 single point with band energies, 2 runs (24 atoms, 24 k-points, bands at 5 k-points, spin-polarised): 8.0 to 11 min each on 16 vCPUs (Intel Xeon).", "Our DFT code, PBEsol+U single point, 2 runs (24 atoms, 12 k-points, spin-polarised): 42 to 92 s each on 4 vCPUs (Intel Xeon).", "Our DFT code, PBEsol+U search for the lowest filling of the orbitals (24 atoms, 12 k-points, spin-polarised, light settings): 3.3 min on 4 vCPUs (Intel Xeon).", "Together these used 5.5 vCPU-hours."]}}